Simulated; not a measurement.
{"formula": "Mg5IrAu", "space_group": "P4/mmm", "property": "Bader charges", "method": {"name": "r²SCAN, with Bader's analysis of the density", "program": "our DFT code", "known_error": "In our tests on over 100 crystals, our DFT code's and VASP's mean charges of an element differed by 0.01 e in the median, and by about 0.3 e at most, in perchlorates, where our DFT code's match a calculation with all the electrons."}, "notes": ["A Bader charge is not an oxidation state: in a salt it's usually smaller, and in an alloy it also counts how the atoms share the space.", "Our own script averages the atoms' charges, and gives any maximum of the density on a bond between two like atoms of a non-metal or metalloid to those atoms.", "Electrons between the atoms, as in an electride, count as an atom's unless the density has a maximum there.", "The values leave out spin–orbit coupling."], "structure": {"cell": {"a": 4.555, "c": 6.444}, "sites": [["Mg", "1a", 0, 0, 0], ["Mg", "4i", 0, 0.5, 0.2819], ["Ir", "1b", 0, 0, 0.5], ["Au", "1c", 0.5, 0.5, 0]], "relaxed_in": "r²SCAN", "starting_structure": "a calculated one from the Alexandria database"}, "values": {"mean_charges_e": {"Mg": 1.5, "Ir": -4.56, "Au": -2.94}, "mean_basin_volumes_Å3": {"Mg": 6.9, "Ir": 54.3, "Au": 44.8}}, "ground_state": {"method": "r²SCAN", "program": "our DFT code", "energy_above_hull_meV_per_atom": 51, "magnetic_order": "none"}, "run_times": {"this_property": ["Our DFT code, r²SCAN single point with Bader charges (7 atoms, 640 k-points): 19 s on 4 vCPUs (AMD EPYC)."]}}